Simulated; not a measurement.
{"formula": "Co2Sn3Te3", "space_group": "R-3", "property": "Mössbauer parameters", "of": {"nucleus": "119Sn"}, "method": {"name": "r²SCAN", "program": "dft", "known_error": "In our tests its isomer shifts missed 27 measured ones by 0.12 mm/s on average, and its splittings were typically a quarter off, and too large for tin(II)."}, "notes": ["The parameters are for atoms at rest. Velocities are for the γ ray of 23.87 keV. The splitting has the sign of eQVzz, for the excited level's tabulated quadrupole moment Q of −132 mb (Stone, IAEA, INDC(NDS)-0833, 2021). A site's number counts its element's sites in the structure's order.", "The isomer shift is against CaSnO₃ or SnO₂, from the density at the nucleus by a straight line that is fitted to the measured shifts of 27 sites. How well it ranks similar crystals hasn't been tested.", "Spin–orbit coupling is left out, which can move the gradients at and beside Sn and Te. In our tests it moved some heavy elements' by next to nothing, and Bi's in Bi₂Se₃ by over half."], "caution": "The crystal's structure or ground state is in some doubt; see the notes after the results.", "structure": {"cell": {"a": 12.929, "c": 15.806}, "sites": [["Co", "6c", 0, 0, 0.2478], ["Co", "18f", 0.0007, 0.4986, 0.7538], ["Sn", "18f", 0.0047, 0.1635, 0.661], ["Sn", "18f", 0.0508, 0.2687, 0.9483], ["Te", "18f", 0.0115, 0.8376, 0.8341], ["Te", "18f", 0.0558, 0.4505, 0.1049]], "relaxed_in": "r²SCAN", "starting_structure": "a calculated one from the Materials Project"}, "values": {"sites": {"Sn1": {"isomer_shift_mm_per_s": 2.37, "quadrupole_splitting_mm_per_s": 2.68, "Vzz_1e21_V_per_m2": -31.4, "asymmetry": 0.44, "Vzz_axis": "at 24° to its shortest bond (to Co)"}, "Sn2": {"isomer_shift_mm_per_s": 2.36, "quadrupole_splitting_mm_per_s": 2.67, "Vzz_1e21_V_per_m2": -31.3, "asymmetry": 0.41, "Vzz_axis": "at 21° to its shortest bond (to Co)"}}, "mean_isomer_shift_mm_per_s": 2.36}, "ground_state": {"method": "r²SCAN", "program": "dft", "energy_above_hull_meV_per_atom": 0, "magnetic_order": "none"}, "notes_on_the_results": {"notes": ["By Löwdin's projections, Sn1's valence shell holds 1.61 s and 2.43 p electrons, of which the p orbital along the axis of Vzz holds 1.00 electrons, and the two across it 0.71 each on average; Sn2's valence shell holds 1.61 s and 2.43 p electrons, of which the p orbital along the axis of Vzz holds 1.00 electrons, and the two across it 0.71 each on average. These counts move charge from anions to cations, so they compare only between sites with like neighbours, and to about 0.03 electron. In our tests such counts followed large changes of a gradient, but not always those of about 10%. In a few test crystals an s electron was worth about +3.6 mm/s of shift, and a p electron −0.4.", "The remaining notes are on the crystal's structure and ground state.", "Without spin–orbit coupling, a narrow gap in r²SCAN of a compound of Sb, Te, Hg or Tl can be too wide as well as too narrow."]}, "run_times": {"this_property": ["r²SCAN single point with electric field gradients (32 atoms, 54 k-points): 35 s on 16 vCPUs (AMD EPYC).", "r²SCAN single point (32 atoms, 54 k-points): 49 s on 16 vCPUs (AMD EPYC).", "Together these used 22 vCPU-minutes."]}}